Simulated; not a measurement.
{"formula": "Ca3Pt2P3", "space_group": "Cmcm", "property": "electric field gradients and quadrupole couplings", "method": {"name": "r²SCAN", "program": "dft", "known_error": "In our tests on 74 crystals, 83 quadrupole couplings of various elements lay typically 10% from the measured ones, and within 25% four times in five, though small ones can be far off."}, "notes": ["The gradients are for atoms at rest. Vzz is the tensor's principal value of largest size. A coupling is the size of eQVzz/h, for the isotope's tabulated quadrupole moment Q (Stone, IAEA, INDC(NDS)-0833, 2021). A site's number counts its element's sites in the structure's order.", "Spin–orbit coupling is left out, which can move the gradients at and beside Pt. In our tests it moved some heavy elements' by next to nothing, and Bi's in Bi₂Se₃ by over half."], "caution": "Some of these results are doubtful; see the notes after them.", "values": {"sites": {"Ca1": {"Vzz_1e21_V_per_m2": -2.07, "asymmetry": 0.79, "Vzz_axis": "along c (towards a neighbouring P)", "isotope": "43Ca", "quadrupole_coupling_size_MHz": 2.05, "highest_NQR_line_MHz": 0.409}, "Ca2": {"Vzz_1e21_V_per_m2": -2.09, "asymmetry": 0.3, "Vzz_axis": "at 20° to its shortest bond (to P)", "isotope": "43Ca", "quadrupole_coupling_size_MHz": 2.07, "highest_NQR_line_MHz": 0.439}, "Pt": {"Vzz_1e21_V_per_m2": null}, "P1": {"Vzz_1e21_V_per_m2": 2.52, "asymmetry": 0.7}, "P2": {"Vzz_1e21_V_per_m2": 5.72, "asymmetry": 0.72}}}, "structure": {"cell": {"a": 4.14, "b": 10.553, "c": 14.848}, "sites": [["Ca", "4c", 0, 0.0606, 0.25], ["Ca", "8f", 0, 0.3501, 0.0957], ["Pt", "8f", 0, 0.3641, 0.6161], ["P", "4c", 0, 0.7699, 0.25], ["P", "8f", 0, 0.0737, 0.054]], "relaxed_in": "r²SCAN", "starting_structure": "a calculated one from the Alexandria database"}, "ground_state": {"method": "r²SCAN", "program": "dft", "energy_above_hull_meV_per_atom": 49, "magnetic_order": "none"}, "notes_on_the_results": {"notes": ["In 10²¹ V/m², Vzz comes out as +44.3 (asymmetry 0.11) at Pt. That isn't given as a value, since it's what is left of large parts that cancel, on which our codes have disagreed.", "At P1 and P2, a coarser mesh of k-points may change the gradient by up to a quarter, or by 0.04 × 10²¹ V/m² where it is small."]}, "run_times": {"this_property": ["r²SCAN single point with electric field gradients, 2 runs (16 atoms): 12 s (288 k-points) and 15 s (648 k-points) on 16 vCPUs (AMD EPYC)."]}}